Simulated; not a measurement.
{"film": "amorphous In–Ga–Zn oxide (In:Ga:Zn = 2:3:1)", "defect": "one added H", "method": "Plane-wave PAW DFT in VASP 6.6.1, with the potentials In_d, Ga_d_GW, Zn, O and H, at 450 eV, in a periodic amorphous cell of about 72 metal atoms, made self-consistent at the one k-point (¼, ¼, ¼). Each run begins with a rough one in PBEsol, which in a charged cell gives a BRMIX warning, as it starts from neutral atoms. Every run is a single point at a structure that r²SCAN relaxed in our DFT code, in a cell that a learned potential had quenched. A defect's structure is a minimum from a search about one site. It needn't be the lowest there, nor its charge the stable one. The cell has one defect for about 100 O, and a uniform background cancels any charge. Its O are matched to the perfect film's by the least movement, which also names any vacant site, and a distance from the defect is from the nearest of that site and its H. The O K edge is the absorption of X-rays by one O's 1s electron, in the dipole approximation, as the mean of three polarisations. The cell is made self-consistent, without spin, with a whole 1s electron or half of one taken from that O and from the cell, in the meta-GGA r²SCAN or LAK. With that density held, the empty levels are found at four special k-points. A line's energy is its level, plus the cost in total energy of the whole hole in the same functional, plus one constant for each method, which puts crystalline ZnO's highest peak at 537.6 eV, the median of seven published spectra, which span 1.1 eV. Lines are Gaussians, 1 eV wide at half height, and there are no vibrations or excitations of a second electron. Everything is for 528 to 548 eV. The edge is where the cross-section first reaches 0.25 Mb, the mean energy is weighted by it, and a peak is a maximum that stands out by 3% of the highest. An initial-state shift is the depth of r²SCAN's 1s level with no hole, less the mean in the perfect cell. For that, the levels of the half of the atoms that lie furthest from the defect are aligned with the perfect cell's. The O is the hydroxyl's, or at a vacancy the one within 4 Å whose level the vacancy changes most, up or down. It's compared with the O at the same site of the perfect film. A film's spectrum would be the mean over all its O. The initial-state shifts aren't corrected for the charged defect's periodic images or background. In, Ga and Zn count as bonded to O within 2.65, 2.35 and 2.5 Å, and to H within 2.45, 2.2 and 2.25, and H to O within 1.3.", "film's_making": "The film is modelled by 8 cubic, periodic and stoichiometric cells of 174 atoms, with no surface and no hydrogen of their own. A learned potential cooled each from a melt, at 10 K/ps from 1,900 to 700 K, at no pressure. r²SCAN relaxed the cells to zero pressure, though a cube keeps a shear stress of about 1 GPa, and aged them: it put a vacancy (neutral, and +2) or a proton at each O, or a hydride beside each metal atom, relaxed, undid that and relaxed again, and kept any form that was over 0.04 eV lower with no O–O or metal–metal bond. A wider search can still find lower ones. A sputtered or ALD film isn't made so, and its structure may differ.", "known_errors": "At three sites in r²SCAN with a whole hole, a 3×3×3 mesh in place of the four k-points changed the cross-section by 1% on average, and moved the edge and peaks by at most 0.1 eV, though a faint peak can come or go. No larger cell was tried, and no second code has repeated a spectrum.", "lab_check": "Six measured peaks of crystalline β-Ga₂O₃, In₂O₃ and Mg(OH)₂ were compared with our nearest ones. On the scale that we had fixed beforehand, from the highest peaks of ZnO and MgO, r²SCAN's with a whole hole were 1.0 eV off on average, or 30% of the peaks' spacing, which misses our bar of 15%. That matched different peaks of MgO, so after seeing the spectra we set the scale here on ZnO alone. On it the miss is 0.5 eV (15%) with a whole hole in either functional, which is no fresh test. Half a hole does as well on the oxides, but gives no separate first peak in the hydroxide. The heights weren't checked, and we found no measured spectrum of a film like these or of a defect.", "series": "O K edges: added H atoms in amorphous In–Ga–Zn oxide (In:Ga:Zn = 2:3:1)", "cell": {"name": "cell 8, site 164", "atoms_with_no_defect": "In24 Ga36 Zn12 O102", "side_Å": 12.92, "film's_density_g/cm³": 5.81}, "charge": "+1", "hydrogen_is": "a hydroxyl", "atoms_within_4_Å_of_the_defect_or_described_below,_by_their_numbers_in_this_cell,_xyz_in_Å": "H 174: 0.00 0.00 0.00; O 115: -0.33 0.71 -0.65; O 91: 0.63 -1.02 0.89; Ga 40: -0.79 -0.23 -2.19; In 17: 0.72 2.49 -0.25; In 7: -0.06 -0.30 2.67; O 89: 1.84 1.65 1.36; In 3: 2.67 -0.30 1.08; O 164: 0.24 -1.68 -2.35; In 13: 0.94 -2.72 -0.53; O 116: -3.14 0.55 0.15; O 138: -2.41 -1.05 -2.13; O 142: -1.16 3.13 0.62; O 121: 2.92 -1.86 -0.26; O 87: -0.04 1.03 -3.35; O 130: 2.72 -0.11 -2.33; Ga 57: -2.78 2.34 0.45; O 163: -2.09 -0.80 2.99; O 122: -0.28 1.65 3.34; O 107: 2.77 2.59 -1.16", "O": "atom 115", "is": "a hydroxyl's O", "neighbours_(and_how_many_O_each_metal_has)": "Ga at 1.86 Å (4 O), In at 2.11 Å (6 O); H at 1.023 Å", "from_the_defect_Å": 1.02, "in_the_perfect_film": "Ga at 1.85 Å (4 O), Ga at 2.00 Å (5 O), In at 2.10 Å (6 O)", "moved_from_there_Å": 0.92, "initial-state_shift_in_r²SCAN_eV": 0.37, "of_which_the_change_from_the_perfect_film_eV": 0.39, "absorption_in_the_perfect_film": {"cross-section_in_Mb_at_every_0.5_eV_from_528_eV": {"r²SCAN, whole hole": "0.00 0.00 0.00 0.00 0.00 0.01 0.04 0.10 0.22 0.45 0.75 0.99 1.09 1.13 1.04 0.83 0.64 0.54 0.50 0.47 0.45 0.44 0.46 0.50 0.54 0.62 0.64 0.62 0.61 0.55 0.52 0.48 0.46 0.48 0.43 0.39 0.38 0.40 0.38 0.36 0.36", "r²SCAN, half a hole": "0.00 0.00 0.00 0.00 0.01 0.02 0.06 0.13 0.26 0.42 0.61 0.82 1.03 1.18 1.13 1.03 0.93 0.79 0.68 0.61 0.55 0.51 0.53 0.55 0.62 0.68 0.71 0.74 0.71 0.67 0.64 0.60 0.61 0.56 0.49 0.45 0.46 0.46 0.45 0.42 0.43", "LAK, whole hole": "0.00 0.00 0.00 0.00 0.00 0.01 0.05 0.11 0.25 0.48 0.79 1.00 1.07 1.09 1.01 0.79 0.60 0.52 0.47 0.44 0.43 0.42 0.44 0.48 0.51 0.58 0.62 0.61 0.60 0.55 0.52 0.48 0.45 0.45 0.41 0.37 0.36 0.38 0.37 0.36 0.36"}, "peaks_in_eV_(and_Mb)": {"r²SCAN, whole hole": "534.4 (1.13), 540.8 (0.64)", "r²SCAN, half a hole": "534.6 (1.18), 541.5 (0.74)", "LAK, whole hole": "534.4 (1.09), 541.0 (0.62)"}, "edge_eV": {"r²SCAN, whole hole": 532.07, "r²SCAN, half a hole": 531.98, "LAK, whole hole": 532.01}, "mean_energy_eV": {"r²SCAN, whole hole": 538.85, "r²SCAN, half a hole": 539.09, "LAK, whole hole": 538.79}}, "absorption_with_the_defect": {"cross-section_in_Mb_at_every_0.5_eV_from_528_eV": {"r²SCAN, whole hole": "0.00 0.00 0.00 0.00 0.00 0.00 0.00 0.00 0.02 0.05 0.15 0.34 0.58 0.71 0.61 0.50 0.52 0.64 0.78 0.83 0.74 0.69 0.78 1.20 1.77 1.81 1.19 0.73 0.63 0.55 0.49 0.43 0.34 0.31 0.32 0.32 0.30 0.29 0.30 0.32 0.36", "r²SCAN, half a hole": "0.00 0.00 0.00 0.00 0.00 0.00 0.00 0.01 0.04 0.08 0.17 0.31 0.47 0.58 0.57 0.51 0.48 0.54 0.70 0.75 0.73 0.70 0.63 0.69 0.88 1.22 1.52 1.61 1.58 1.27 0.95 0.68 0.52 0.49 0.48 0.42 0.37 0.35 0.36 0.39 0.44", "LAK, whole hole": "0.00 0.00 0.00 0.00 0.00 0.00 0.00 0.00 0.02 0.05 0.13 0.32 0.57 0.71 0.63 0.51 0.53 0.67 0.77 0.76 0.69 0.68 0.77 1.15 1.70 1.77 1.23 0.73 0.61 0.56 0.50 0.45 0.36 0.30 0.30 0.31 0.29 0.28 0.29 0.32 0.36"}, "peaks_in_eV_(and_Mb)": {"r²SCAN, whole hole": "534.5 (0.71), 537.3 (0.83), 540.3 (1.90)", "r²SCAN, half a hole": "534.7 (0.59), 537.3 (0.75), 541.7 (1.63)", "LAK, whole hole": "534.5 (0.71), 537.2 (0.78), 540.3 (1.83)"}, "edge_eV": {"r²SCAN, whole hole": 533.29, "r²SCAN, half a hole": 533.31, "LAK, whole hole": 533.35}, "mean_energy_eV": {"r²SCAN, whole hole": 539.76, "r²SCAN, half a hole": 540.48, "LAK, whole hole": 539.78}}, "change_from_the_perfect_film_eV": {"edge": {"r²SCAN, whole hole": 1.22, "r²SCAN, half a hole": 1.33, "LAK, whole hole": 1.34}, "mean energy": {"r²SCAN, whole hole": 0.91, "r²SCAN, half a hole": 1.39, "LAK, whole hole": 0.98}}, "run_times": ["r²SCAN ground state, with core levels and field gradients, in VASP, 2 runs (174 to 175 atoms): 663 to 685 s each on 16 vCPUs (Intel Xeon).", "r²SCAN single point with a core hole, and its absorption at that density, in VASP, 2 runs (174 to 175 atoms): 2,248 to 2,360 s each on 16 vCPUs (AMD EPYC).", "r²SCAN single point with half a core hole, and its absorption at that density, in VASP, 2 runs (174 to 175 atoms): 1,986 to 2,696 s each on 16 vCPUs (AMD EPYC, Intel Xeon).", "LAK single point with a core hole, and its absorption at that density, in VASP, 2 runs (174 to 175 atoms): 2,048 to 3,107 s each on 16 vCPUs (AMD EPYC, Intel Xeon).", "LAK ground state, with core levels and field gradients, in VASP, 2 runs (174 to 175 atoms): 746 to 814 s each on 16 vCPUs (AMD EPYC)."]}